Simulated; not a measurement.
{"formula": "KCoB4O6F3", "space_group": "P2_1/c", "property": "relaxed structure and formation energy", "method": {"name": "r²SCAN+U (U = 2.3 eV on Co)", "program": "dft", "known_error": "On oxides and halides with a U in our tests, it missed measured formation enthalpies by 0.03 eV per atom and volumes by 1% on average. Its competing phases and elements may have used any of our builds. Put on one zero, their energies agreed within 0.13 meV per atom in nine of ten, but about one magnetic run in fifty ended in another state."}, "notes": ["A learned potential took the relaxation's first steps, and DFT finished it. No distortion of lower symmetry was looked for, except any that an order of spins or orbitals brings, so the crystal may be unstable against one.", "The hull is built from a list of measured and predicted phases of these elements, in the same method. Most of those were relaxed by a learned potential and then loosely by DFT, which in a few left the potential's cell as it was.", "The energies of the metals with a U, and of O₂, F₂ and Cl₂, each have a shift that is fitted to measured formation enthalpies.", "In our tests on fluorides of Cr and Co, the method favoured the metal's higher valence by about 0.2 eV per metal atom, which bears on the energy above the hull.", "A label such as B1 counts that element's sites, in the structure's order.", "Our list of phases has no other structure of this formula, so none was compared.", "In our tests on oxides, the gap in r²SCAN with a U missed measured ones by 0.5 eV on average, and was about as often too wide as too narrow.", "r²SCAN+U can choose the wrong magnetic order, or give one to a crystal that really has none."], "caution": "Some of these results are doubtful; see the notes after them.", "values": {"formation_energy_eV_per_atom": -2.704, "energy_above_hull_meV_per_atom": 0, "band_gap_eV": 3.94, "gap_is_direct": true, "least_direct_gap_eV": 3.94, "density_g_per_cm3": 3.23, "volume_Å3_per_atom": 10.09, "magnetic_order": "ferromagnetic", "kind_of_order_is_decided_in_this_method": false, "net_moment_μB_per_formula_unit": 3.0, "dimensions_of_bonding": 3, "is_polar": false, "nearest_neighbours_Å": {"B–O": 1.37, "B–F": 1.44, "Co–O": 2.08, "K–F": 2.72}, "neighbours": {"K": "9 F at 2.72 to 2.91 Å and 1 O at 3.31 Å [1 more O at 3.43 Å]", "Co": "6 O at 2.08 to 2.18 Å [CoO₆ octahedron, angles 82 to 101°]", "B1, B2 and B3": "1 F at 1.44 to 1.45 Å and 3 O at 1.45 to 1.49 Å", "B4": "3 O at 1.37 Å", "O1": "2 B at 1.45 Å (125° apart), 1 Co at 2.12 Å and 1 K at 3.31 Å", "O2, O3, O4, O5 and O6": "2 B at 1.37 to 1.49 Å (122 to 127° apart) and 1 Co at 2.08 to 2.18 Å", "F1, F2 and F3": "1 B at 1.44 to 1.45 Å and 3 K at 2.72 to 2.91 Å"}, "shortest_distances_of_other_pairs_Å": {"K–B": 3.56}, "lowest_mixture_of_other_formulas": [{"formula": "Co3B7O13F", "space_group": "R3c", "share_of_atoms": 0.4, "formation_energy_eV_per_atom": -2.394, "structure_is_from": "the Materials Project"}, {"formula": "KBF4", "space_group": "Pnma", "share_of_atoms": 0.275, "formation_energy_eV_per_atom": -3.268, "structure_is_from": "the Materials Project"}, {"formula": "K5B19O31", "space_group": "C2/c", "share_of_atoms": 0.229, "formation_energy_eV_per_atom": -2.68, "structure_is_from": "the Materials Project"}, {"formula": "Co4B6O13", "space_group": "I-43m", "share_of_atoms": 0.096, "formation_energy_eV_per_atom": -2.239, "structure_is_from": "the Materials Project"}], "energy_above_that_mixture_meV_per_atom": -20}, "measured": ["Measured at 100 K: a = 9.085 Å, b = 7.574 Å, c = 8.752 Å and β = 90.09° (Wang et al., Dalton Transactions, 2023; COD 7713917). The relaxed volume is 0.5% larger. In the measured cell, the relaxed fractional coordinates put every atom within 0.02 Å of its measured place.", "Measured: volume 10.04 Å³/atom (100 K, diffraction)."], "structure": {"cell": {"a": 9.113, "b": 7.584, "c": 8.76, "beta": 90.11}, "sites": [["K", "4e", 0.0152, 0.2298, 0.3732], ["Co", "4e", 0.491, 0.2363, 0.3792], ["B", "4e", 0.2952, 0.0807, 0.1223], ["B", "4e", 0.3018, 0.5903, 0.8763], ["B", "4e", 0.3036, 0.0808, 0.626], ["B", "4e", 0.3568, 0.5823, 0.3754], ["O", "4e", 0.3373, 0.0598, 0.2808], ["O", "4e", 0.3444, 0.2494, 0.0628], ["O", "4e", 0.355, 0.5626, 0.0311], ["O", "4e", 0.3573, 0.5665, 0.5306], ["O", "4e", 0.362, 0.0645, 0.7844], ["O", "4e", 0.3642, 0.7455, 0.31], ["F", "4e", 0.1379, 0.0663, 0.1055], ["F", "4e", 0.1459, 0.6187, 0.8781], ["F", "4e", 0.1469, 0.0713, 0.6429]], "relaxed_in": "r²SCAN+U (U = 2.3 eV on Co)", "before_relaxation": {"source": "a measured one from the Crystallography Open Database", "space_group": "P2_1/c", "cell": {"a": 9.085, "b": 7.574, "c": 8.752, "beta": 90.09}, "sites": [["K", "4e", 0.0147, 0.2312, 0.3731], ["Co", "4e", 0.4909, 0.2356, 0.3796], ["B", "4e", 0.2939, 0.0804, 0.1225], ["B", "4e", 0.3009, 0.5908, 0.8766], ["B", "4e", 0.3031, 0.0805, 0.6265], ["B", "4e", 0.3577, 0.582, 0.3756], ["O", "4e", 0.3358, 0.0603, 0.2811], ["O", "4e", 0.3434, 0.2491, 0.0622], ["O", "4e", 0.3552, 0.5631, 0.0315], ["O", "4e", 0.3568, 0.5673, 0.5313], ["O", "4e", 0.3623, 0.0659, 0.785], ["O", "4e", 0.3646, 0.7454, 0.3097], ["F", "4e", 0.1366, 0.0656, 0.1055], ["F", "4e", 0.1454, 0.6204, 0.879], ["F", "4e", 0.1466, 0.07, 0.6439]]}}, "notes_on_the_results": {"notes": ["The lowest orders that were compared lie within 1 meV per magnetic atom of each other, so in this method the crystal would order only below about 10 K, if at all, unless other pairs of spins couple more strongly.", "Through its 6 O, Co shares corners with 12 B. Through their 3 O and 1 F, B1 to B3 each share corners with 3 Co and 3 B (B–O–B 122 to 127°). Through its 3 O, B4 shares corners with 3 Co and 3 B (B–O–B 125 to 127°). That count leaves out K.", "The formation energy is relative to bcc K, Co's fitted energy, α-rhombohedral B, O₂'s fitted energy and F₂'s fitted energy.", "The relaxed crystal is itself among the listed phases, and the Materials Project or the COD lists a sample in its space group.", "The magnetic order is undecided, since the lowest states are too close to rank with confidence.", "Occupations of the d shells' natural orbitals, out of 1 for each spin, with U = 2.3 eV on Co: Co, majority 1.00 × 5 and minority 1.00, 0.99, 0.11, 0.09, 0.04.", "The electrons with a U may settle in several states, and this is the lowest that a search found in this cell.", "The band gap is direct, at a point near k = (0.07, 0, 0.27). Both edges of the gap belong to the minority spin. The valence bands are as high at Γ, to within 0.01 eV. Here k is in the reciprocal axes of the conventional cell."]}, "run_times": {"relaxation_and_ground_state": ["The learned potential PET-OMat, first guess at the structure, which DFT may not use (60 atoms): 20 s on 4 vCPUs (AMD EPYC).", "r²SCAN+U single point, 24 runs (spin-polarised): from 10 s (60 atoms, 12 k-points, light settings) to 3.1 min (60 atoms, 75 k-points) on 16 vCPUs (AMD EPYC), summing to 13 min.", "r²SCAN+U single point (60 atoms, 12 k-points, light settings): 21 s on 4 vCPUs (Intel Xeon).", "r²SCAN+U search for the lowest filling of the orbitals, 2 runs (60 atoms, 4 k-points, spin-polarised, light settings): 42 s to 6.2 min each on 4 vCPUs.", "r²SCAN+U relaxation (60 atoms, 3×3×3 k-mesh, spin-polarised, 6 steps): 38 s on 16 vCPUs (AMD EPYC).", "r²SCAN+U single point with band energies, 2 runs (60 atoms, 75 k-points, spin-polarised): 54 s (bands at 21 k-points) and 73 s (bands at 56 k-points) on 16 vCPUs (AMD EPYC).", "Together these used 4.6 vCPU-hours."]}}